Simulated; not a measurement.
{"formula": "C3H6N10O", "space_group": "P2_1/c", "property": "band gap", "method": {"name": "HSE06, without phonons or spin–orbit coupling, but for the values that name the coupling", "program": "dft", "known_error": ""}, "notes": ["Coordinates of k are in the reciprocal axes of the conventional cell."], "structure": {"cell": {"a": 3.745, "b": 6.082, "c": 33.763, "beta": 94.14}, "sites": [["C", "4e", 0.0204, 0.1889, 0.4159], ["C", "4e", 0.0436, 0.2022, 0.8549], ["C", "4e", 0.3504, 0.0233, 0.0627], ["H", "4e", 0.3095, 0.2036, 0.1862], ["H", "4e", 0.3255, 0.106, 0.7227], ["H", "4e", 0.3188, 0.7624, 0.7847], ["H", "4e", 0.3729, 0.6917, 0.9334], ["H", "4e", 0.3984, 0.6778, 0.4809], ["H", "4e", 0.4367, 0.5668, 0.8187], ["O", "4e", 0.0941, 0.016, 0.7624], ["N", "4e", 0.0008, 0.5659, 0.677], ["N", "4e", 0.0604, 0.6931, 0.0461], ["N", "4e", 0.0855, 0.6472, 0.6101], ["N", "4e", 0.1211, 0.1498, 0.7913], ["N", "4e", 0.207, 0.038, 0.3977], ["N", "4e", 0.2209, 0.1046, 0.36], ["N", "4e", 0.2439, 0.6422, 0.5351], ["N", "4e", 0.283, 0.0282, 0.1008], ["N", "4e", 0.4605, 0.6842, 0.452], ["N", "4e", 0.4696, 0.1797, 0.7009]], "relaxed_in": "r²SCAN+rVV10", "starting_structure": "a measured one from the Crystallography Open Database"}, "values": {"band_gap_eV": 2.14, "gap_type": "indirect", "valence_top_at": "zone-boundary point k = (0.5, 0, 0)", "conduction_bottom_at": "zone-boundary point k = (0, 0.5, 0)", "least_direct_gap_eV": 2.22, "least_direct_gap_at": "Γ", "band_gap_with_spin_orbit_eV": 2.14}, "ground_state": {"method": "r²SCAN+rVV10", "program": "dft", "energy_above_hull_meV_per_atom": 357, "band_gap_eV": 1.09, "magnetic_order": "none"}, "notes_on_the_results": {"notes": ["Spin–orbit coupling doesn't change the gap in r²SCAN on this structure, and so is taken not to change HSE06's.", "The remaining notes are on the crystal's structure and ground state.", "Its volume ends 5% smaller than in the measured structure from which it began. The calculation leaves out thermal and zero-point expansion."]}, "run_times": {"this_property": ["HSE06 single point with band energies (80 atoms, 18 k-points, bands at 7 k-points): 68 s on 32 vCPUs (Intel Xeon).", "r²SCAN single point, 2 runs (80 atoms): 14 s (54 k-points) and 16 s (20 k-points) on 16 vCPUs (Intel Xeon).", "r²SCAN single point with band energies, 2 runs (80 atoms, 20 k-points): 22 s (bands at 50 k-points) and 42 s (bands at 41 k-points) on 16 vCPUs (Intel Xeon).", "r²SCAN+SOC single point with band energies (80 atoms, 20 k-points, with a search for the band edges over many further k-points): 52 s on 16 vCPUs (Intel Xeon).", "Together these used 75 vCPU-minutes.", "Of these, the runs added for a study of the band edges with spin–orbit coupling (methods run: r²SCAN, r²SCAN+SOC) used 39 vCPU-minutes.", "A calculation may also rest on runs that weren't added for it."]}}